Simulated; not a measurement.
{"formula": "YFe4Zn", "space_group": "F-43m", "property": "relaxed structure and formation energy", "method": {"name": "r²SCAN", "program": "dft", "known_error": "On magnetic metals in our tests, it missed measured formation enthalpies by 0.08 eV per atom and volumes by 2% on average. Its competing phases and elements may have used any of our builds. Put on one zero, their energies agreed within 0.13 meV per atom in nine of ten, but about one magnetic run in fifty ended in another state."}, "notes": ["A learned potential took the relaxation's first steps, and DFT finished it. No distortion of lower symmetry was looked for, except any that an order of spins or orbitals brings, so the crystal may be unstable against one.", "The hull is built from a list of measured and predicted phases of these elements, in the same method. Most of those were relaxed by a learned potential and then loosely by DFT, which in a few left the potential's cell as it was.", "In our tests the cohesive energies of 22 transition metals missed by 0.4 eV per atom on average, and a compound carries its elements' errors in proportion.", "The states at the Fermi level are averaged over about 0.1 eV.", "The formation energy is relative to hcp Y (ferromagnetic in r²SCAN, unlike the real metal; the moments lower that metal by about 40 meV per Y atom), ferromagnetic bcc Fe and hcp Zn.", "Our list of phases has no other structure of this formula, so none was compared.", "r²SCAN puts the magnetic metals Cr, Fe and Co too low in energy beside many of their compounds, so one that has been made can seem unstable, most of all where that element is among its competing phases. In our tests, the formation energies of CoSb, Co₂P, Zr₂Co, HfCo₂, FeGe, FeSi and Cr₃Si lay about 0.1 to 0.2 eV per atom above measured ones, but those of Pt's alloys with Cr or Fe (CrPt₃, FePt, FePt₃ and Fe₃Pt) lay about as far below.", "r²SCAN can give a metal moments that are too large, or that the real one lacks, and can choose the wrong order."], "values": {"formation_energy_eV_per_atom": 0.055, "energy_above_hull_meV_per_atom": 184, "cohesive_energy_eV_per_atom": 3.99, "band_gap_eV": 0.0, "states_at_fermi_level_per_eV_per_atom": 0.52, "unenhanced_sommerfeld_coefficient_mJ_per_K2_per_mol_of_atoms": 1.22, "density_g_per_cm3": 7.02, "volume_Å3_per_atom": 14.88, "magnetic_order": "ferromagnetic", "kind_of_order_is_decided_in_this_method": true, "net_moment_μB_per_formula_unit": 9.25, "dimensions_of_bonding": 3, "is_polar": false, "nearest_neighbours_Å": {"Fe–Fe": 2.5, "Fe–Zn": 2.94, "Y–Fe": 2.94}, "neighbours": {"Y": "12 Fe at 2.94 Å and 4 Zn at 3.07 Å", "Fe": "6 Fe (3 at 2.50 and 3 at 2.51 Å), 3 Zn at 2.94 Å and 3 Y at 2.94 Å [icosahedron]", "Zn": "12 Fe at 2.94 Å and 4 Y at 3.07 Å"}, "lowest_mixture_of_other_formulas": [{"formula": "Fe", "share_of_atoms": 0.667}, {"formula": "YZn", "space_group": "Pm-3m", "share_of_atoms": 0.333, "formation_energy_eV_per_atom": -0.385, "structure_is_from": "the Materials Project"}], "energy_above_that_mixture_meV_per_atom": 184}, "structure": {"cell": {"a": 7.095}, "sites": [["Y", "4a", 0, 0, 0], ["Fe", "16e", 0.6247, 0.6247, 0.6247], ["Zn", "4c", 0.25, 0.25, 0.25]], "relaxed_in": "r²SCAN", "before_relaxation": {"source": "a calculated one from the Alexandria database", "space_group": "F-43m", "cell": {"a": 7.049}, "sites": [["Y", "4a", 0, 0, 0], ["Fe", "16e", 0.6244, 0.6244, 0.6244], ["Zn", "4c", 0.25, 0.25, 0.25]]}}, "run_times": {"relaxation_and_ground_state": ["The learned potential PET-OMat, first guess at the structure, which DFT may not use (6 atoms): 7 s on 4 vCPUs (Intel Xeon).", "r²SCAN single point, 2 runs (6 atoms, spin-polarised): 13 s (5×5×5 k-mesh) and 18 s (7×7×7 k-mesh, light settings) on 4 vCPUs (Intel Xeon).", "r²SCAN relaxation (6 atoms, 432 k-points, spin-polarised, 6 steps): 19 s on 4 vCPUs (Intel Xeon).", "r²SCAN relaxation, 3 runs (spin-polarised): from 16 s (6 atoms, 432 k-points, 7 steps) to 22 s (12 atoms, 256 k-points, 6 steps) on 16 vCPUs (Intel Xeon), summing to 59 s.", "r²SCAN single point, 11 runs: from 6 s (6 atoms, 7×7×7 k-mesh, light settings) to 42 s (12 atoms, 216 k-points, spin-polarised, light settings) on 4 vCPUs (Intel Xeon), summing to 3.6 min.", "r²SCAN single point (12 atoms, 512 k-points, spin-polarised): 12 s on 16 vCPUs (Intel Xeon).", "r²SCAN single point with band energies (6 atoms, 1,024 k-points, bands at 96 k-points, spin-polarised): 27 s on 4 vCPUs (Intel Xeon).", "Together these used 39 vCPU-minutes."]}}